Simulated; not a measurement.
{"formula": "RbMnSn2Cl8", "space_group": "P-1", "property": "magnetic ground state among collinear orders", "method": {"name": "r²SCAN+U+rVV10 (U = 1.7 eV on Mn)", "program": "dft", "known_error": "On oxides and halides with a U in our tests, it told rightly whether a magnet has a net moment or is an antiferromagnet in 158 of 184, missed measured ordered moments by 0.3 μB on average, and gave an order to 10 of 11 that really have none. Its competing phases and elements may have used any of our builds. Put on one zero, their energies agreed within 0.13 meV per atom in nine of ten, but about one magnetic run in fifty ended in another state."}, "notes": ["The moments are spins alone, and a site's is that within a sphere whose radius is about 0.4 of its atom's shortest bond.", "A label such as Cl1 counts that element's sites, in the structure's order.", "The values with spin–orbit coupling rest on a further run, with no atom moved and the spins started along c. All the others leave it out.", "In our tests on five chlorides and bromides, the gap in r²SCAN with a U was up to 1.5 eV too narrow."], "caution": "Some of these results are doubtful; see the notes after them.", "structure": {"cell": {"a": 6.443, "b": 6.41, "c": 8.424, "alpha": 84.61, "beta": 70.32, "gamma": 84.53}, "sites": [["Rb", "1a", 0, 0, 0], ["Mn", "1b", 0, 0, 0.5], ["Sn", "2i", 0.3917, 0.4453, 0.2639], ["Cl", "2i", 0.0852, 0.2705, 0.6207], ["Cl", "2i", 0.2025, 0.7686, 0.6266], ["Cl", "2i", 0.2415, 0.5239, 0.0078], ["Cl", "2i", 0.3664, 0.0577, 0.2247]], "relaxed_in": "r²SCAN+U+rVV10 (U = 1.7 eV on Mn)", "starting_structure": "a calculated one from the Alexandria database"}, "values": {"magnetic_order": "ferromagnetic", "kind_of_order_is_decided_in_this_method": false, "net_moment_μB_per_formula_unit": 4.0, "magnetisation_T": 0.14, "site_moments_μB": {"Mn": 3.78, "Cl1": -0.04, "Cl2": -0.04, "Cl4": 0.04}, "with_spin_orbit": {"sizes_of_spin_moments_μB": {"Mn": 3.77}, "net_spin_moment_μB_per_formula_unit": 4.0}, "without_it_on_the_same_k_points": {"sizes_of_spin_moments_μB": {"Mn": 3.78}, "net_spin_moment_μB_per_formula_unit": 4.0}, "list_of_orders": [{"order": "spins opposed in none of the Mn–Mn pairs at 6.41 Å, none at 6.44 Å and all at 8.42 Å", "energy_meV_per_magnetic_atom": 0.0}, {"order": "parallel spins", "energy_meV_per_magnetic_atom": 0}, {"order": "spins opposed in none of the Mn–Mn pairs at 6.41 Å, all at 6.44 Å and none at 8.42 Å", "energy_meV_per_magnetic_atom": 1.1}, {"order": "spins opposed in none of the Mn–Mn pairs at 6.41 Å, all at 6.44 Å and all at 8.42 Å", "energy_meV_per_magnetic_atom": 1.1}, {"order": "spins opposed in all of the Mn–Mn pairs at 6.41 Å, all at 6.44 Å and none at 8.42 Å", "energy_meV_per_magnetic_atom": 1.7}]}, "ground_state": {"method": "r²SCAN+U+rVV10", "program": "dft", "energy_above_hull_meV_per_atom": 122}, "notes_on_the_results": {"notes": ["By their coarse meshes of k-points, the list's energies can be several meV off.", "The crystal's relaxation moved far from the starting structure.", "The magnetic order is undecided, since the lowest states are too close to rank with confidence. One of them has opposed spins and no net moment, and the values are for another.", "This is the lowest state found from 12 collinear starts. The list's distances and energies, per Mn, are from rougher runs with fewer k-points, on the structure relaxed from parallel spins. With the full k-points, and relaxed only where that promised a gain, the best other state lies within 0.1 meV per Mn of it. The gap depends on the order: in r²SCAN+U+rVV10 and on the same k-points, another state, with opposed spins and no net moment, has a gap that is 0.06 eV wider. In the rougher runs, an opposed order at +1.8 meV per Mn has a gap in r²SCAN+U+rVV10 that is 0.17 eV wider than parallel spins'. The list leaves out further states, from +1.8 up.", "The electrons with a U may settle in several states, and this is the lowest that a search found in this cell."]}}